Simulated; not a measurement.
{"material": "PdCu on Si(111)", "family": "metallic compounds on silicon and germanium", "design": {"semiconductor": "Si", "face": "(111)", "contact": "PdCu"}, "name": "PdCu on Si(111)", "semiconductor": "Si", "semiconductor_face": "(111)", "contact": "PdCu", "contact_structure": "relaxed from COD 9008813", "contact_space_group": "Pm-3m", "spin": "none, so any magnetic order is left out", "terminating_element": null, "segregated_element": null, "method": "Periodic cells of alternating semiconductor and contact, each with two interfaces and its own orientation of the contact, which takes the strain. The learned potential PET-MAD chose each cell's endings and arrangement. Our DFT code then relaxed all but the semiconductor's middle in r²SCAN (PAW, 480 eV). A barrier joins r²SCAN's Fermi level to the bulk's HSE06 band edges through the electrostatic potential in that middle, with spin–orbit coupling in the valence edge. It and the interface energy are means of the cell's two interfaces. The interface energy is against the bulk semiconductor and the strained contact, whose strain energy is the learned potential's, at the chemical potentials given, which are in the middle of any range that is left free, and against the pure element for any added atoms. That with no reservoir has each cell at the potentials that favour it least, of those that the two crystals allow. A relaxation has settled once its forces are under 0.12 eV/Å and the next step promises under 0.03 eV, or once they are under 0.35 eV/Å and two steps have gained under 0.03 eV.", "check_against_measurements": {"summary": "This method failed its comparison with measurements on such contacts. Against published barriers of 12 compound contacts on Si and Ge, half of them sputtered nitrides and most with one reading, it was 0.30 eV off (root mean square). The difference between two contacts was 0.36 eV off, which is worse than the 0.26 eV of predicting none, and had the right sign in only 7 of 18 pairs that differ by 0.2 eV or more. Three of the nitrides, including the worst miss, had an amorphous layer at the interface, which the calculation lacks, but it fails without them too. SiGe and interface energies are unchecked. So these values are this method's, and aren't known to be a real contact's.", "properties": {}}, "notes": ["every interface is clean and at 0 K; the search lets the outer 3 to 4 Å of each crystal mix, which for a reactive metal can take up most or all of the contact, as that may be only 11 Å thick", "the search is short and can miss the lowest arrangement, and the barriers have no image lowering or band bending", "the k-mesh is shifted to leave out the zone's centre, so states at a band's very edge aren't sampled; a negative barrier means that the Fermi level lies in the band, and its size is rough", "VASP supplied the band edges' small steps from the k-mesh to the true extrema, and the spin–orbit shift"], "caution": "Some of these results are doubtful; see the notes after them.", "electron_barrier_eV": 0.56, "hole_barrier_eV": 0.56, "hse06_band_gap_eV": 1.12, "interface_energy_J_per_m2": -0.88, "interface_energy_with_no_reservoir_J_per_m2": -0.79, "values_are": "means over the cells", "cells_without_a_result": 0, "barrier_standard_error_eV": 0.07, "barrier_standard_error_is": "from the 0.14 eV by which such a contact's cells usually scatter", "chemical_potentials_against_the_elements_eV": {"Si": 0.0, "Pd": -0.13, "Cu": -0.13}, "cells": [{"contact_face": "(100)", "contact_strains_percent": [2.8, -6.4], "area_angstrom2": 102.5, "formula": "Cu47Pd60Si116", "electron_barrier_eV": 0.59, "hole_barrier_eV": 0.53, "interface_energy_J_per_m2": -1.1, "rough_electron_barriers_at_the_semiconductors_upper_and_lower_faces_from_the_field_in_its_middle_eV": [0.78, 0.41], "depth_of_the_deepest_atom_whose_bonding_differs_from_the_bulks_angstrom": 4.0, "k_mesh": [4, 2, 1], "largest_force_eV_per_angstrom": 0.064, "relaxation_settled": true, "thickest_mixed_layer_angstrom": 4.2, "contact_atoms": 107, "contact_atoms_over_3.6_angstrom_from_the_semiconductors": 27, "structure_from_the_learned_potential": {"lattice_angstrom": [[0.0, 6.662, 0.0], [-15.386, 0.0, 0.0], [-4.881, -0.491, 35.383]], "species": ["Pd", "Pd", "Pd", "Pd", "Pd", "Pd", "Pd", "Pd", "Pd", "Pd", "Pd", "Pd", "Si", "Si", "Si", "Si", "Si", "Cu", "Cu", "Cu", "Si", "Cu", "Cu", "Cu", "Si", "Pd", "Cu", "Cu", "Pd", "Pd", "Cu", "Pd", "Pd", "Si", "Cu", "Pd", "Pd", "Cu", "Pd", "Pd", "Cu", "Pd", "Pd", "Si", "Si", "Si", "Si", "Si", "Si", "Si", "Si", "Si", "Si", "Si", "Si", "Si", "Si", "Si", "Si", "Si", "Si", "Si", "Si", "Si", "Si", "Si", "Si", "Si", "Si", "Si", "Si", "Si", "Si", "Si", "Si", "Si", "Si", "Si", "Si", "Si", "Si", "Si", "Si", "Si", "Si", "Si", "Si", "Si", "Si", "Si", "Si", "Si", "Si", "Si", "Si", "Si", "Si", "Si", "Si", "Si", "Si", "Si", "Si", "Si", "Si", "Si", "Si", "Si", "Si", "Si", "Si", "Si", "Si", "Si", "Si", "Si", "Si", "Si", "Si", "Si", "Si", "Si", "Si", "Si", "Si", "Si", "Si", "Si", "Si", "Si", "Si", "Si", "Si", "Si", "Si", "Si", "Si", "Si", "Si", "Pd", "Pd", "Pd", "Pd", "Si", "Si", "Si", "Si", "Si", "Pd", "Pd", "Si", "Pd", "Pd", "Si", "Cu", "Pd", "Pd", "Pd", "Pd", "Pd", "Si", "Cu", "Cu", "Cu", "Cu", "Cu", "Cu", "Cu", "Cu", "Cu", "Cu", "Si", "Si", "Si", "Si", "Pd", "Pd", "Pd", "Pd", "Pd", "Pd", "Pd", "Pd", "Pd", "Pd", "Pd", "Pd", "Cu", "Cu", "Cu", "Cu", "Cu", "Cu", "Cu", "Cu", "Cu", "Cu", "Cu", "Cu", "Pd", "Pd", "Pd", "Pd", "Pd", "Pd", "Pd", "Pd", "Pd", "Pd", "Pd", "Pd", "Cu", "Cu", "Cu", "Cu", "Cu", "Cu", "Cu", "Cu", "Cu", "Cu", "Cu", "Cu"], "cartesian_positions_angstrom": [[-11.898, 5.648, -13.939], [-7.998, 3.762, -14.318], [-6.826, 1.235, -13.806], [-5.424, 4.801, -14.208], [-13.216, 1.678, -14.129], [-0.241, 0.275, -14.174], [-9.401, 0.211, -13.628], [-2.908, 5.974, -14.019], [-10.572, 2.767, -14.182], [-4.191, 2.215, -13.721], [-14.433, 4.343, -13.716], [-1.661, 3.521, -13.621], [-11.442, 1.003, -12.742], [-8.604, 2.345, -12.593], [-12.249, 3.682, -12.734], [-15.167, 2.231, -12.678], [-3.765, 4.32, -12.514], [-1.985, 1.152, -12.593], [-7.434, 5.542, -12.72], [-5.102, -0.039, -12.426], [-0.934, 5.465, -12.284], [-9.872, 4.579, -12.38], [-13.84, 6.45, -12.331], [-6.2, 3.243, -12.236], [-3.886, 1.799, -11.387], [-13.079, 1.973, -11.231], [-14.029, 4.314, -11.118], [-0.247, 0.809, -10.82], [-1.909, 3.051, -10.867], [-3.051, 6.178, -10.836], [-9.84, 2.646, -10.624], [-7.975, 0.724, -10.966], [-10.758, 0.162, -10.696], [-6.435, 5.323, -10.708], [-11.591, 4.407, -10.507], [-4.558, 3.864, -10.193], [-8.787, 4.98, -9.99], [-7.165, 2.991, -10.001], [-5.459, 0.804, -9.922], [-0.644, 5.149, -9.843], [-13.398, 6.422, -9.847], [-14.885, 2.472, -8.964], [-11.783, 2.352, -8.762], [-13.354, 4.255, -8.77], [-1.943, 3.338, -8.475], [-3.738, 6.618, -8.394], [-9.509, 3.344, -8.323], [-7.673, 0.081, -8.48], [-11.429, 6.544, -8.384], [-0.032, 0.104, -8.238], [-5.705, 3.282, -8.099], [-9.574, 1.128, -7.487], [-7.616, 4.521, -7.503], [-3.768, 4.465, -7.477], [-1.957, 1.188, -7.47], [0.024, 4.46, -7.457], [-13.408, 1.04, -7.473], [-11.393, 4.42, -7.398], [-5.707, 1.046, -7.432], [-5.77, 1.11, -5.104], [-7.693, 4.442, -5.104], [-1.923, 1.11, -5.104], [-3.846, 4.442, -5.104], [-13.462, 1.11, -5.104], [0.0, 4.442, -5.104], [-9.616, 1.11, -5.104], [-11.539, 4.442, -5.104], [-3.846, 2.221, -4.318], [-5.77, 5.552, -4.318], [0.0, 2.221, -4.318], [-1.923, 5.552, -4.318], [-11.539, 2.221, -4.318], [-13.462, 5.552, -4.318], [-7.693, 2.221, -4.318], [-9.616, 5.552, -4.318], [-3.846, 2.221, -1.963], [-5.77, 5.552, -1.963], [0.0, 2.221, -1.963], [-1.923, 5.552, -1.963], [-11.539, 2.221, -1.963], [-13.462, 5.552, -1.963], [-7.693, 2.221, -1.963], [-9.616, 5.552, -1.963], [-1.923, 3.331, -1.178], [-3.846, 0.0, -1.178], [-13.462, 3.331, -1.178], [0.0, 6.662, -1.178], [-9.616, 3.331, -1.178], [-11.539, 6.662, -1.178], [-5.77, 3.331, -1.178], [-7.693, 6.662, -1.178], [-1.923, 3.331, 1.178], [-3.846, 6.662, 1.178], [-13.462, 3.331, 1.178], [0.0, 6.662, 1.178], [-9.616, 3.331, 1.178], [-11.539, 6.662, 1.178], [-5.77, 3.331, 1.178], [-7.693, 6.662, 1.178], [0.0, 4.442, 1.963], [-1.923, 1.11, 1.963], [-11.539, 4.442, 1.963], [-13.462, 1.11, 1.963], [-7.693, 4.442, 1.963], [-9.616, 1.11, 1.963], [-3.846, 4.442, 1.963], [-5.77, 1.11, 1.963], [0.0, 4.442, 4.318], [-1.923, 1.11, 4.318], [-11.539, 4.442, 4.318], [-13.462, 1.11, 4.318], [-7.693, 4.442, 4.318], [-9.616, 1.11, 4.318], [-3.846, 4.442, 4.318], [-5.77, 1.11, 4.318], [-13.462, 5.552, 5.104], [0.0, 2.221, 5.104], [-9.616, 5.552, 5.104], [-11.539, 2.221, 5.104], [-5.77, 5.552, 5.104], [-7.693, 2.221, 5.104], [-1.923, 5.552, 5.104], [-3.846, 2.221, 5.104], [-5.786, 5.562, 7.419], [-7.69, 2.25, 7.477], [-2.033, 5.584, 7.45], [-9.571, 5.531, 7.462], [-15.389, 2.245, 7.472], [-3.896, 2.239, 7.524], [-11.574, 2.245, 7.526], [-13.53, 5.466, 7.456], [-0.075, -0.007, 8.121], [-1.945, 3.358, 8.189], [-7.659, 0.034, 8.226], [-9.591, 3.344, 8.351], [-3.953, 0.01, 8.335], [-5.795, 3.39, 8.366], [-11.529, 6.615, 8.094], [-13.514, 3.255, 8.527], [-12.787, 5.286, 9.884], [-11.376, 2.799, 10.322], [-4.903, 1.484, 10.204], [-3.564, 5.554, 10.428], [-15.148, 6.187, 10.369], [-1.767, 3.646, 10.484], [-7.199, 0.385, 10.509], [-9.12, 3.466, 10.755], [-11.23, 6.974, 10.407], [-14.78, 3.749, 10.796], [-13.616, 1.258, 10.696], [-5.523, 4.123, 10.708], [-7.854, 5.183, 11.894], [-9.307, 1.06, 11.481], [-3.256, 0.751, 11.949], [-5.517, 6.366, 12.074], [-7.022, 2.533, 11.684], [-1.071, 1.827, 12.116], [-3.527, 3.246, 11.979], [-1.294, 5.6, 12.002], [-10.749, 4.993, 11.914], [-12.771, 3.428, 12.245], [-11.839, 0.669, 12.614], [-13.816, 5.831, 12.399], [-15.031, 4.014, 13.45], [-13.981, 1.566, 13.234], [-4.964, 1.742, 13.443], [-3.483, 5.493, 13.371], [-5.745, 4.242, 13.296], [-7.328, 0.73, 13.555], [-10.601, 2.594, 13.188], [-9.667, 6.479, 13.734], [-8.214, 3.255, 13.686], [-2.031, 3.258, 13.926], [-12.008, 5.432, 14.055], [-0.472, 0.139, 13.887], [-2.674, 1.014, 14.584], [-3.992, 3.763, 15.181], [-1.378, 5.074, 15.213], [-12.81, 3.288, 14.762], [-6.504, 2.669, 15.269], [-9.073, 1.727, 15.292], [-14.053, 6.142, 15.151], [-10.179, 4.257, 14.967], [-7.669, 5.236, 14.876], [-11.619, 0.779, 15.222], [-5.244, 6.392, 14.931], [-0.155, 2.171, 15.098], [-9.548, 6.177, 16.561], [-8.442, 3.738, 16.912], [-7.092, 0.504, 16.562], [-12.083, 5.113, 16.565], [-11.01, 2.684, 16.855], [-0.843, 7.083, 16.783], [-14.672, 4.051, 16.555], [-13.559, 1.615, 16.748], [-3.376, 5.929, 16.702], [-2.047, 2.843, 16.63], [-5.977, 4.764, 16.815], [-4.464, 1.607, 16.543], [-10.366, 4.573, 18.439], [-8.987, 1.506, 18.116], [-7.819, 5.651, 18.516], [-12.922, 3.484, 18.366], [-11.552, 0.463, 18.044], [-1.326, 4.931, 18.044], [-0.11, 2.365, 18.326], [-14.126, 6.077, 17.978], [-3.95, 3.751, 18.044], [-2.722, 1.137, 18.421], [-6.445, 2.542, 18.049], [-5.254, 6.657, 18.399], [-9.811, 6.569, 19.974], [-8.299, 3.407, 19.697], [-7.167, 1.017, 20.006], [-12.388, 5.543, 19.923], [-10.875, 2.318, 19.647], [-0.617, 6.864, 19.639], [-14.845, 4.481, 19.85], [-13.489, 1.231, 19.611], [-3.23, 5.611, 19.67], [-2.104, 3.245, 19.784], [-5.826, 4.46, 19.67], [-4.755, 2.083, 19.895]]}, "structure_relaxed_in_r2scan": {"lattice_angstrom": [[0.0, 6.662, 0.0], [-15.386, 0.0, 0.0], [-4.869, -0.514, 35.339]], "species": ["Pd", "Pd", "Pd", "Pd", "Pd", "Pd", "Pd", "Pd", "Pd", "Pd", "Pd", "Pd", "Si", "Si", "Si", "Si", "Si", "Cu", "Cu", "Cu", "Si", "Cu", "Cu", "Cu", "Si", "Pd", "Cu", "Cu", "Pd", "Pd", "Cu", "Pd", "Pd", "Si", "Cu", "Pd", "Pd", "Cu", "Pd", "Pd", "Cu", "Pd", "Pd", "Si", "Si", "Si", "Si", "Si", "Si", "Si", "Si", "Si", "Si", "Si", "Si", "Si", "Si", "Si", "Si", "Si", "Si", "Si", "Si", "Si", "Si", "Si", "Si", "Si", "Si", "Si", "Si", "Si", "Si", "Si", "Si", "Si", "Si", "Si", "Si", "Si", "Si", "Si", "Si", "Si", "Si", "Si", "Si", "Si", "Si", "Si", "Si", "Si", "Si", "Si", "Si", "Si", "Si", "Si", "Si", "Si", "Si", "Si", "Si", "Si", "Si", "Si", "Si", "Si", "Si", "Si", "Si", "Si", "Si", "Si", "Si", "Si", "Si", "Si", "Si", "Si", "Si", "Si", "Si", "Si", "Si", "Si", "Si", "Si", "Si", "Si", "Si", "Si", "Si", "Si", "Si", "Si", "Si", "Si", "Si", "Pd", "Pd", "Pd", "Pd", "Si", "Si", "Si", "Si", "Si", "Pd", "Pd", "Si", "Pd", "Pd", "Si", "Cu", "Pd", "Pd", "Pd", "Pd", "Pd", "Si", "Cu", "Cu", "Cu", "Cu", "Cu", "Cu", "Cu", "Cu", "Cu", "Cu", "Si", "Si", "Si", "Si", "Pd", "Pd", "Pd", "Pd", "Pd", "Pd", "Pd", "Pd", "Pd", "Pd", "Pd", "Pd", "Cu", "Cu", "Cu", "Cu", "Cu", "Cu", "Cu", "Cu", "Cu", "Cu", "Cu", "Cu", "Pd", "Pd", "Pd", "Pd", "Pd", "Pd", "Pd", "Pd", "Pd", "Pd", "Pd", "Pd", "Cu", "Cu", "Cu", "Cu", "Cu", "Cu", "Cu", "Cu", "Cu", "Cu", "Cu", "Cu"], "cartesian_positions_angstrom": [[-11.886, 5.634, -13.946], [-7.991, 3.771, -14.284], [-6.838, 1.224, -13.815], [-5.41, 4.803, -14.145], [-13.203, 1.706, -14.104], [-0.239, 0.294, -14.132], [-9.416, 0.198, -13.646], [-2.913, 5.968, -13.961], [-10.583, 2.786, -14.131], [-4.185, 2.192, -13.698], [-14.415, 4.326, -13.68], [-1.653, 3.502, -13.608], [-11.46, 0.985, -12.713], [-8.63, 2.322, -12.608], [-12.229, 3.72, -12.672], [-15.186, 2.218, -12.651], [-3.753, 4.291, -12.472], [-1.982, 1.137, -12.542], [-7.433, 5.533, -12.698], [-5.137, -0.007, -12.382], [-0.934, 5.47, -12.28], [-9.867, 4.591, -12.33], [-13.805, 6.468, -12.329], [-6.211, 3.224, -12.226], [-3.868, 1.783, -11.345], [-13.106, 1.997, -11.188], [-13.998, 4.355, -11.1], [-0.222, 0.803, -10.805], [-1.916, 3.034, -10.826], [-3.077, 6.16, -10.837], [-9.762, 2.636, -10.578], [-7.974, 0.718, -10.994], [-10.771, 0.117, -10.687], [-6.415, 5.354, -10.696], [-11.562, 4.362, -10.456], [-4.568, 3.856, -10.147], [-8.773, 4.999, -9.937], [-7.16, 2.99, -9.993], [-5.496, 0.872, -9.877], [-0.638, 5.151, -9.857], [-13.38, 6.417, -9.803], [-14.942, 2.478, -8.918], [-11.761, 2.35, -8.726], [-13.353, 4.211, -8.75], [-1.956, 3.353, -8.453], [-3.734, 6.635, -8.401], [-9.501, 3.366, -8.272], [-7.675, 0.114, -8.469], [-11.362, 6.57, -8.37], [-0.042, 0.098, -8.226], [-5.722, 3.289, -8.057], [-9.528, 1.167, -7.468], [-7.609, 4.553, -7.503], [-3.777, 4.478, -7.495], [-1.957, 1.207, -7.476], [0.013, 4.48, -7.464], [-13.402, 1.021, -7.49], [-11.391, 4.467, -7.398], [-5.678, 1.046, -7.427], [-5.77, 1.11, -5.104], [-7.693, 4.442, -5.104], [-1.923, 1.11, -5.104], [-3.846, 4.442, -5.104], [-13.462, 1.11, -5.104], [0.0, 4.442, -5.104], [-9.616, 1.11, -5.104], [-11.539, 4.442, -5.104], [-3.846, 2.221, -4.318], [-5.77, 5.552, -4.318], [0.0, 2.221, -4.318], [-1.923, 5.552, -4.318], [-11.539, 2.221, -4.318], [-13.462, 5.552, -4.318], [-7.693, 2.221, -4.318], [-9.616, 5.552, -4.318], [-3.846, 2.221, -1.963], [-5.77, 5.552, -1.963], [0.0, 2.221, -1.963], [-1.923, 5.552, -1.963], [-11.539, 2.221, -1.963], [-13.462, 5.552, -1.963], [-7.693, 2.221, -1.963], [-9.616, 5.552, -1.963], [-1.923, 3.331, -1.178], [-3.846, 0.0, -1.178], [-13.462, 3.331, -1.178], [0.0, 6.662, -1.178], [-9.616, 3.331, -1.178], [-11.539, 6.662, -1.178], [-5.77, 3.331, -1.178], [-7.693, 6.662, -1.178], [-1.923, 3.331, 1.178], [-3.846, 6.662, 1.178], [-13.462, 3.331, 1.178], [0.0, 6.662, 1.178], [-9.616, 3.331, 1.178], [-11.539, 6.662, 1.178], [-5.77, 3.331, 1.178], [-7.693, 6.662, 1.178], [0.0, 4.442, 1.963], [-1.923, 1.11, 1.963], [-11.539, 4.442, 1.963], [-13.462, 1.11, 1.963], [-7.693, 4.442, 1.963], [-9.616, 1.11, 1.963], [-3.846, 4.442, 1.963], [-5.77, 1.11, 1.963], [0.0, 4.442, 4.318], [-1.923, 1.11, 4.318], [-11.539, 4.442, 4.318], [-13.462, 1.11, 4.318], [-7.693, 4.442, 4.318], [-9.616, 1.11, 4.318], [-3.846, 4.442, 4.318], [-5.77, 1.11, 4.318], [-13.462, 5.552, 5.104], [0.0, 2.221, 5.104], [-9.616, 5.552, 5.104], [-11.539, 2.221, 5.104], [-5.77, 5.552, 5.104], [-7.693, 2.221, 5.104], [-1.923, 5.552, 5.104], [-3.846, 2.221, 5.104], [-5.783, 5.571, 7.422], [-7.695, 2.262, 7.486], [-2.041, 5.565, 7.45], [-9.567, 5.524, 7.471], [-15.386, 2.228, 7.466], [-3.892, 2.231, 7.513], [-11.581, 2.242, 7.503], [-13.532, 5.44, 7.442], [-0.081, -0.03, 8.08], [-1.942, 3.331, 8.192], [-7.66, 0.037, 8.235], [-9.61, 3.338, 8.371], [-3.953, 0.018, 8.329], [-5.796, 3.398, 8.353], [-11.531, 6.609, 8.072], [-13.508, 3.232, 8.502], [-12.798, 5.287, 9.857], [-11.421, 2.816, 10.44], [-4.9, 1.474, 10.233], [-3.566, 5.543, 10.42], [-15.144, 6.155, 10.328], [-1.743, 3.639, 10.494], [-7.171, 0.367, 10.525], [-9.169, 3.476, 10.803], [-11.314, 7.016, 10.399], [-14.77, 3.752, 10.837], [-13.665, 1.253, 10.683], [-5.514, 4.095, 10.715], [-7.876, 5.202, 11.917], [-9.322, 1.029, 11.421], [-3.233, 0.741, 11.923], [-5.5, 6.358, 12.088], [-7.06, 2.544, 11.641], [-1.093, 1.857, 12.183], [-3.539, 3.243, 11.975], [-1.293, 5.623, 11.973], [-10.766, 5.077, 11.914], [-12.785, 3.493, 12.337], [-11.835, 0.747, 12.631], [-13.801, 5.859, 12.383], [-15.034, 4.035, 13.452], [-13.998, 1.601, 13.232], [-4.963, 1.745, 13.407], [-3.475, 5.489, 13.361], [-5.751, 4.236, 13.273], [-7.322, 0.741, 13.519], [-10.542, 2.664, 13.137], [-9.657, 6.513, 13.72], [-8.205, 3.289, 13.689], [-2.055, 3.256, 13.939], [-12.022, 5.433, 14.028], [-0.475, 0.15, 13.874], [-2.692, 1.01, 14.609], [-3.993, 3.759, 15.18], [-1.379, 5.073, 15.197], [-12.808, 3.299, 14.821], [-6.494, 2.657, 15.237], [-9.068, 1.744, 15.262], [-14.056, 6.125, 15.12], [-10.189, 4.311, 14.998], [-7.672, 5.265, 14.889], [-11.604, 0.766, 15.203], [-5.254, 6.413, 14.917], [-0.166, 2.188, 15.13], [-9.557, 6.215, 16.582], [-8.423, 3.723, 16.882], [-7.091, 0.524, 16.581], [-12.1, 5.146, 16.588], [-10.987, 2.66, 16.829], [-0.833, 7.055, 16.75], [-14.694, 4.077, 16.573], [-13.55, 1.576, 16.721], [-3.379, 5.918, 16.664], [-2.062, 2.873, 16.652], [-5.964, 4.754, 16.778], [-4.463, 1.625, 16.562], [-10.355, 4.546, 18.407], [-8.982, 1.528, 18.136], [-7.804, 5.621, 18.487], [-12.913, 3.442, 18.322], [-11.553, 0.477, 18.073], [-1.336, 4.955, 18.056], [-0.11, 2.334, 18.282], [-14.134, 6.093, 17.999], [-3.956, 3.787, 18.066], [-2.691, 1.097, 18.383], [-6.44, 2.566, 18.06], [-5.232, 6.624, 18.377], [-9.785, 6.531, 19.945], [-8.294, 3.404, 19.714], [-7.143, 0.983, 19.976], [-12.364, 5.497, 19.884], [-10.87, 2.323, 19.661], [-0.603, 6.874, 19.645], [-14.831, 4.428, 19.802], [-13.505, 1.238, 19.625], [-3.222, 5.617, 19.699], [-2.089, 3.214, 19.74], [-5.828, 4.465, 19.701], [-4.726, 2.054, 19.856]]}}, {"contact_face": "(210)", "contact_strains_percent": [-0.0, -3.2], "area_angstrom2": 76.9, "formula": "Cu34Pd41Si85", "electron_barrier_eV": 0.52, "hole_barrier_eV": 0.6, "interface_energy_J_per_m2": -0.84, "rough_electron_barriers_at_the_semiconductors_upper_and_lower_faces_from_the_field_in_its_middle_eV": [0.58, 0.45], "depth_of_the_deepest_atom_whose_bonding_differs_from_the_bulks_angstrom": 3.9, "k_mesh": [4, 2, 1], "largest_force_eV_per_angstrom": 0.045, "relaxation_settled": true, "thickest_mixed_layer_angstrom": 3.3, "contact_atoms": 75, "contact_atoms_over_3.6_angstrom_from_the_semiconductors": 26, "structure_from_the_learned_potential": {"lattice_angstrom": [[0.0, 6.662, 0.0], [-11.539, 0.0, 0.0], [4.053, 2.589, 34.187]], "species": ["Pd", "Pd", "Pd", "Pd", "Si", "Cu", "Cu", "Cu", "Pd", "Pd", "Si", "Pd", "Si", "Pd", "Si", "Cu", "Pd", "Pd", "Si", "Si", "Si", "Pd", "Cu", "Cu", "Cu", "Pd", "Si", "Si", "Si", "Si", "Si", "Si", "Si", "Si", "Si", "Si", "Si", "Si", "Si", "Si", "Si", "Si", "Si", "Si", "Si", "Si", "Si", "Si", "Si", "Si", "Si", "Si", "Si", "Si", "Si", "Si", "Si", "Si", "Si", "Si", "Si", "Si", "Si", "Si", "Si", "Si", "Si", "Si", "Si", "Si", "Si", "Si", "Si", "Si", "Si", "Si", "Si", "Si", "Si", "Si", "Si", "Si", "Si", "Si", "Si", "Si", "Si", "Si", "Si", "Si", "Si", "Si", "Si", "Si", "Si", "Si", "Si", "Si", "Pd", "Pd", "Pd", "Cu", "Si", "Si", "Si", "Pd", "Pd", "Pd", "Cu", "Si", "Si", "Pd", "Si", "Pd", "Pd", "Cu", "Cu", "Cu", "Cu", "Cu", "Pd", "Pd", "Pd", "Pd", "Cu", "Cu", "Cu", "Cu", "Pd", "Pd", "Pd", "Pd", "Cu", "Cu", "Cu", "Cu", "Pd", "Pd", "Pd", "Pd", "Cu", "Cu", "Cu", "Cu", "Pd", "Pd", "Pd", "Pd", "Cu", "Cu", "Cu", "Cu", "Pd", "Pd", "Pd", "Pd", "Cu", "Cu", "Cu", "Cu"], "cartesian_positions_angstrom": [[-4.489, 3.413, -13.833], [-1.515, 3.504, -13.72], [-10.112, 3.418, -13.82], [-7.229, 3.441, -13.738], [-5.87, 1.457, -13.011], [-8.675, 1.472, -12.833], [-11.605, 1.502, -12.813], [-2.935, 1.543, -12.807], [-7.244, 6.026, -11.934], [-4.487, 6.215, -12.043], [0.049, 4.198, -12.087], [-1.538, 6.129, -11.904], [-3.155, 4.112, -12.094], [-10.081, 6.288, -11.73], [-8.723, 4.194, -12.057], [-5.622, 3.821, -11.544], [-10.084, 2.588, -10.704], [-1.59, 2.668, -10.699], [-3.264, 0.842, -10.471], [-8.244, 0.902, -10.436], [-0.171, 0.716, -10.347], [-5.79, 1.461, -10.464], [-7.636, 3.374, -10.108], [-5.998, 5.4, -9.718], [-0.198, 4.883, -9.876], [-3.194, 4.933, -9.879], [-5.758, 3.227, -8.526], [-9.631, 3.248, -8.395], [-1.879, 3.292, -8.367], [-3.805, 0.054, -8.229], [-7.747, 6.658, -8.273], [-0.01, 6.663, -8.113], [-7.689, 4.37, -7.582], [-3.866, 4.351, -7.534], [-5.801, 1.083, -7.484], [-11.514, 4.368, -7.466], [-1.915, 1.136, -7.39], [-9.62, 1.111, -7.4], [-5.77, 1.11, -5.104], [-7.693, 4.442, -5.104], [-1.923, 1.11, -5.104], [-3.846, 4.442, -5.104], [-9.616, 1.11, -5.104], [0.0, 4.442, -5.104], [-3.846, 2.221, -4.318], [-5.77, 5.552, -4.318], [0.0, 2.221, -4.318], [-1.923, 5.552, -4.318], [-7.693, 2.221, -4.318], [-9.616, 5.552, -4.318], [-3.846, 2.221, -1.963], [-5.77, 5.552, -1.963], [0.0, 2.221, -1.963], [-1.923, 5.552, -1.963], [-7.693, 2.221, -1.963], [-9.616, 5.552, -1.963], [-1.923, 3.331, -1.178], [-3.846, 6.662, -1.178], [-9.616, 3.331, -1.178], [0.0, 6.662, -1.178], [-5.77, 3.331, -1.178], [-7.693, 6.662, -1.178], [-1.923, 3.331, 1.178], [-3.846, 6.662, 1.178], [-9.616, 3.331, 1.178], [0.0, 6.662, 1.178], [-5.77, 3.331, 1.178], [-7.693, 6.662, 1.178], [0.0, 4.442, 1.963], [-1.923, 1.11, 1.963], [-7.693, 4.442, 1.963], [-9.616, 1.11, 1.963], [-3.846, 4.442, 1.963], [-5.77, 1.11, 1.963], [0.0, 4.442, 4.318], [-1.923, 1.11, 4.318], [-7.693, 4.442, 4.318], [-9.616, 1.11, 4.318], [-3.846, 4.442, 4.318], [-5.77, 1.11, 4.318], [-9.616, 5.552, 5.104], [0.0, 2.221, 5.104], [-5.77, 5.552, 5.104], [-7.693, 2.221, 5.104], [-1.923, 5.552, 5.104], [-3.846, 2.221, 5.104], [-3.843, 2.228, 7.426], [-11.554, 2.18, 7.415], [-1.937, 5.591, 7.451], [-7.696, 2.205, 7.469], [-9.636, 5.636, 7.518], [-5.818, 5.669, 7.573], [-1.908, 3.337, 8.151], [-9.646, 3.309, 8.183], [-5.737, 3.363, 8.239], [-3.784, 0.063, 8.352], [-0.079, 0.019, 8.382], [-7.762, 0.087, 8.49], [-10.374, 4.97, 9.885], [-4.821, 5.087, 9.905], [-7.52, 2.725, 9.955], [-1.749, 5.133, 10.015], [-1.812, 2.644, 10.403], [-4.99, 2.641, 10.494], [-10.127, 2.555, 10.483], [-8.835, 0.439, 10.699], [-3.391, 0.784, 10.655], [-0.281, 0.741, 10.682], [-6.17, 0.597, 10.944], [-7.589, 5.709, 12.098], [-10.539, 5.796, 12.117], [-3.279, 3.768, 11.924], [-4.569, 5.827, 12.154], [-0.266, 3.701, 11.921], [-6.158, 3.863, 12.16], [-8.964, 3.745, 12.164], [-7.594, 1.752, 12.816], [-1.801, 1.742, 12.803], [-10.377, 1.706, 12.824], [-4.687, 1.718, 12.871], [-9.015, 6.408, 13.846], [-0.408, 6.417, 13.81], [-6.136, 6.412, 13.836], [-3.144, 6.416, 13.825], [-4.622, 4.243, 14.198], [-1.77, 4.2, 14.078], [-10.452, 4.228, 14.136], [-7.623, 4.23, 14.232], [-3.207, 2.27, 15.0], [-0.341, 2.272, 14.978], [-9.021, 2.268, 15.016], [-6.124, 2.285, 14.994], [-4.655, 0.348, 15.939], [-1.774, 0.36, 15.984], [-10.465, 0.349, 15.966], [-7.57, 0.357, 15.979], [-3.199, 4.868, 16.196], [-0.348, 4.864, 16.202], [-9.027, 4.883, 16.264], [-6.115, 4.889, 16.253], [-4.662, 2.915, 17.077], [-1.773, 2.901, 17.105], [-10.453, 2.906, 17.115], [-7.57, 2.901, 17.095], [-3.25, 0.96, 17.989], [-0.335, 0.942, 17.994], [-9.001, 0.944, 18.026], [-6.104, 0.936, 17.992], [-4.617, 5.464, 18.246], [-1.803, 5.475, 18.212], [-10.457, 5.456, 18.288], [-7.578, 5.477, 18.282], [-3.212, 3.525, 19.239], [-0.36, 3.505, 19.257], [-8.991, 3.529, 19.224], [-6.106, 3.532, 19.154], [-4.698, 1.587, 20.097], [-1.813, 1.516, 20.022], [-10.451, 1.563, 20.08], [-7.494, 1.61, 20.129]]}, "structure_relaxed_in_r2scan": {"lattice_angstrom": [[0.0, 6.662, 0.0], [-11.539, 0.0, 0.0], [4.03, 2.609, 34.15]], "species": ["Pd", "Pd", "Pd", "Pd", "Si", "Cu", "Cu", "Cu", "Pd", "Pd", "Si", "Pd", "Si", "Pd", "Si", "Cu", "Pd", "Pd", "Si", "Si", "Si", "Pd", "Cu", "Cu", "Cu", "Pd", "Si", "Si", "Si", "Si", "Si", "Si", "Si", "Si", "Si", "Si", "Si", "Si", "Si", "Si", "Si", "Si", "Si", "Si", "Si", "Si", "Si", "Si", "Si", "Si", "Si", "Si", "Si", "Si", "Si", "Si", "Si", "Si", "Si", "Si", "Si", "Si", "Si", "Si", "Si", "Si", "Si", "Si", "Si", "Si", "Si", "Si", "Si", "Si", "Si", "Si", "Si", "Si", "Si", "Si", "Si", "Si", "Si", "Si", "Si", "Si", "Si", "Si", "Si", "Si", "Si", "Si", "Si", "Si", "Si", "Si", "Si", "Si", "Pd", "Pd", "Pd", "Cu", "Si", "Si", "Si", "Pd", "Pd", "Pd", "Cu", "Si", "Si", "Pd", "Si", "Pd", "Pd", "Cu", "Cu", "Cu", "Cu", "Cu", "Pd", "Pd", "Pd", "Pd", "Cu", "Cu", "Cu", "Cu", "Pd", "Pd", "Pd", "Pd", "Cu", "Cu", "Cu", "Cu", "Pd", "Pd", "Pd", "Pd", "Cu", "Cu", "Cu", "Cu", "Pd", "Pd", "Pd", "Pd", "Cu", "Cu", "Cu", "Cu", "Pd", "Pd", "Pd", "Pd", "Cu", "Cu", "Cu", "Cu"], "cartesian_positions_angstrom": [[-4.456, 3.399, -13.815], [-1.496, 3.498, -13.722], [-10.088, 3.418, -13.802], [-7.215, 3.436, -13.715], [-5.845, 1.466, -13.04], [-8.691, 1.456, -12.84], [-11.584, 1.489, -12.808], [-2.886, 1.527, -12.812], [-7.208, 6.066, -11.99], [-4.465, 6.235, -12.093], [0.063, 4.173, -12.071], [-1.516, 6.099, -11.916], [-3.141, 4.096, -12.066], [-10.059, 6.256, -11.694], [-8.678, 4.198, -12.02], [-5.63, 3.871, -11.559], [-10.058, 2.6, -10.7], [-1.578, 2.685, -10.712], [-3.252, 0.84, -10.468], [-8.2, 0.884, -10.433], [-0.171, 0.724, -10.364], [-5.755, 1.491, -10.502], [-7.602, 3.337, -10.101], [-6.006, 5.432, -9.728], [-0.197, 4.889, -9.867], [-3.173, 4.957, -9.865], [-5.788, 3.235, -8.489], [-9.654, 3.253, -8.382], [-1.897, 3.296, -8.358], [-3.808, 0.046, -8.225], [-7.78, 6.656, -8.258], [-0.032, 6.661, -8.124], [-7.72, 4.372, -7.568], [-3.87, 4.352, -7.531], [-5.812, 1.078, -7.486], [-11.533, 4.367, -7.459], [-1.932, 1.14, -7.392], [-9.645, 1.114, -7.398], [-5.77, 1.11, -5.104], [-7.693, 4.442, -5.104], [-1.923, 1.11, -5.104], [-3.846, 4.442, -5.104], [-9.616, 1.11, -5.104], [0.0, 4.442, -5.104], [-3.846, 2.221, -4.318], [-5.77, 5.552, -4.318], [0.0, 2.221, -4.318], [-1.923, 5.552, -4.318], [-7.693, 2.221, -4.318], [-9.616, 5.552, -4.318], [-3.846, 2.221, -1.963], [-5.77, 5.552, -1.963], [0.0, 2.221, -1.963], [-1.923, 5.552, -1.963], [-7.693, 2.221, -1.963], [-9.616, 5.552, -1.963], [-1.923, 3.331, -1.178], [-3.846, 6.662, -1.178], [-9.616, 3.331, -1.178], [0.0, 6.662, -1.178], [-5.77, 3.331, -1.178], [-7.693, 6.662, -1.178], [-1.923, 3.331, 1.178], [-3.846, 6.662, 1.178], [-9.616, 3.331, 1.178], [0.0, 6.662, 1.178], [-5.77, 3.331, 1.178], [-7.693, 6.662, 1.178], [0.0, 4.442, 1.963], [-1.923, 1.11, 1.963], [-7.693, 4.442, 1.963], [-9.616, 1.11, 1.963], [-3.846, 4.442, 1.963], [-5.77, 1.11, 1.963], [0.0, 4.442, 4.318], [-1.923, 1.11, 4.318], [-7.693, 4.442, 4.318], [-9.616, 1.11, 4.318], [-3.846, 4.442, 4.318], [-5.77, 1.11, 4.318], [-9.616, 5.552, 5.104], [0.0, 2.221, 5.104], [-5.77, 5.552, 5.104], [-7.693, 2.221, 5.104], [-1.923, 5.552, 5.104], [-3.846, 2.221, 5.104], [-3.835, 2.229, 7.436], [-11.549, 2.189, 7.42], [-1.932, 5.598, 7.457], [-7.69, 2.209, 7.472], [-9.632, 5.63, 7.513], [-5.808, 5.669, 7.57], [-1.904, 3.351, 8.168], [-9.645, 3.306, 8.203], [-5.734, 3.36, 8.241], [-3.788, 0.06, 8.337], [-0.068, 0.028, 8.356], [-7.757, 0.074, 8.453], [-10.436, 4.978, 9.855], [-4.802, 5.056, 9.889], [-7.483, 2.718, 9.975], [-1.761, 5.135, 10.071], [-1.801, 2.645, 10.413], [-4.984, 2.62, 10.5], [-10.126, 2.561, 10.489], [-8.824, 0.425, 10.678], [-3.383, 0.77, 10.652], [-0.293, 0.732, 10.681], [-6.164, 0.569, 10.94], [-7.594, 5.693, 12.081], [-10.536, 5.804, 12.089], [-3.272, 3.747, 11.953], [-4.553, 5.825, 12.13], [-0.272, 3.71, 11.949], [-6.136, 3.864, 12.17], [-8.991, 3.771, 12.163], [-7.598, 1.758, 12.795], [-1.79, 1.731, 12.806], [-10.364, 1.7, 12.804], [-4.685, 1.702, 12.864], [-9.02, 6.396, 13.826], [-0.394, 6.413, 13.798], [-6.13, 6.412, 13.806], [-3.134, 6.405, 13.807], [-4.623, 4.264, 14.216], [-1.764, 4.22, 14.088], [-10.451, 4.238, 14.159], [-7.618, 4.238, 14.235], [-3.209, 2.28, 14.965], [-0.337, 2.277, 14.954], [-9.015, 2.272, 14.993], [-6.126, 2.294, 14.969], [-4.65, 0.345, 15.898], [-1.778, 0.356, 15.948], [-10.459, 0.347, 15.929], [-7.563, 0.355, 15.941], [-3.199, 4.865, 16.202], [-0.349, 4.864, 16.211], [-9.022, 4.877, 16.263], [-6.113, 4.887, 16.254], [-4.663, 2.903, 17.047], [-1.773, 2.889, 17.067], [-10.446, 2.896, 17.086], [-7.567, 2.891, 17.07], [-3.255, 0.962, 17.961], [-0.328, 0.94, 17.957], [-8.994, 0.942, 18.0], [-6.102, 0.932, 17.964], [-4.614, 5.473, 18.251], [-1.805, 5.493, 18.222], [-10.454, 5.464, 18.281], [-7.577, 5.488, 18.28], [-3.209, 3.515, 19.2], [-0.365, 3.501, 19.211], [-8.992, 3.525, 19.18], [-6.106, 3.539, 19.105], [-4.709, 1.602, 20.066], [-1.805, 1.494, 19.969], [-10.453, 1.566, 20.029], [-7.482, 1.624, 20.093]]}}, {"contact_face": "(210)", "contact_strains_percent": [3.3, -0.0], "area_angstrom2": 102.5, "formula": "Cu45Pd53Si120", "electron_barrier_eV": 0.59, "hole_barrier_eV": 0.53, "interface_energy_J_per_m2": -0.82, "depth_of_the_deepest_atom_whose_bonding_differs_from_the_bulks_angstrom": 4.0, "k_mesh": [4, 2, 1], "largest_force_eV_per_angstrom": 0.067, "relaxation_settled": true, "thickest_mixed_layer_angstrom": 4.5, "contact_atoms": 98, "contact_atoms_over_3.6_angstrom_from_the_semiconductors": 20, "structure_from_the_learned_potential": {"lattice_angstrom": [[0.0, 6.662, 0.0], [-15.386, 0.0, 0.0], [-7.856, -1.343, 34.839]], "species": ["Cu", "Cu", "Cu", "Cu", "Cu", "Cu", "Pd", "Pd", "Pd", "Si", "Si", "Pd", "Si", "Cu", "Cu", "Si", "Cu", "Cu", "Pd", "Si", "Si", "Cu", "Cu", "Cu", "Pd", "Pd", "Cu", "Si", "Pd", "Si", "Si", "Pd", "Pd", "Si", "Si", "Pd", "Si", "Si", "Pd", "Cu", "Si", "Si", "Si", "Pd", "Pd", "Pd", "Pd", "Pd", "Si", "Si", "Si", "Si", "Si", "Si", "Si", "Si", "Si", "Si", "Si", "Si", "Si", "Si", "Si", "Si", "Si", "Si", "Si", "Si", "Si", "Si", "Si", "Si", "Si", "Si", "Si", "Si", "Si", "Si", "Si", "Si", "Si", "Si", "Si", "Si", "Si", "Si", "Si", "Si", "Si", "Si", "Si", "Si", "Si", "Si", "Si", "Si", "Si", "Si", "Si", "Si", "Si", "Si", "Si", "Si", "Si", "Si", "Si", "Si", "Si", "Si", "Si", "Si", "Si", "Si", "Si", "Si", "Si", "Si", "Si", "Si", "Si", "Si", "Si", "Si", "Si", "Si", "Si", "Si", "Si", "Si", "Si", "Si", "Si", "Si", "Si", "Si", "Si", "Si", "Si", "Si", "Si", "Si", "Si", "Si", "Pd", "Cu", "Cu", "Pd", "Pd", "Cu", "Pd", "Pd", "Pd", "Pd", "Pd", "Cu", "Cu", "Cu", "Si", "Si", "Pd", "Si", "Si", "Pd", "Pd", "Cu", "Si", "Si", "Cu", "Cu", "Cu", "Si", "Pd", "Si", "Pd", "Pd", "Pd", "Pd", "Cu", "Cu", "Cu", "Cu", "Cu", "Pd", "Pd", "Pd", "Pd", "Pd", "Cu", "Cu", "Cu", "Cu", "Cu", "Pd", "Pd", "Pd", "Pd", "Pd", "Cu", "Cu", "Cu", "Cu", "Cu", "Pd", "Pd", "Pd", "Pd", "Pd", "Cu", "Cu", "Cu", "Cu", "Cu", "Pd", "Pd", "Pd", "Pd", "Pd"], "cartesian_positions_angstrom": [[-12.002, 1.127, -15.586], [-3.052, 1.073, -15.682], [-15.273, 0.779, -15.614], [-8.79, 1.217, -15.583], [-6.104, 1.054, -15.521], [-4.645, 3.062, -15.151], [-1.391, 2.901, -14.939], [-13.705, 2.861, -14.889], [-7.325, 3.278, -14.553], [-12.108, 4.669, -14.482], [-6.127, 5.354, -14.52], [-10.2, 3.168, -14.348], [-2.953, 4.717, -14.418], [-15.257, 4.978, -14.398], [-8.602, 5.664, -14.042], [-10.455, 0.542, -14.057], [-13.452, 0.134, -13.821], [-4.314, 0.066, -13.689], [-1.733, 0.184, -13.497], [-15.262, 1.866, -13.44], [-5.704, 1.929, -13.271], [-3.231, 2.311, -13.229], [-8.544, 1.516, -13.009], [-11.933, 1.849, -12.804], [-6.638, 6.465, -12.392], [-4.834, 4.235, -12.737], [-13.655, 4.281, -12.607], [-8.643, 3.972, -12.464], [-1.547, 4.292, -12.374], [-15.171, 6.109, -12.344], [-11.287, 4.136, -12.169], [-10.026, 6.27, -11.87], [-6.8, 2.618, -11.31], [-3.4, 0.857, -11.409], [-15.368, 2.576, -11.243], [-9.818, 2.559, -10.727], [-8.136, 0.703, -10.593], [-2.313, 2.876, -10.586], [-13.019, 2.666, -10.599], [-1.141, 0.473, -10.522], [-11.48, 0.857, -10.41], [-14.041, 0.43, -10.493], [-5.581, 4.562, -10.464], [-8.043, 4.938, -10.279], [-3.266, 5.355, -10.468], [-12.182, 5.291, -10.203], [-5.435, 0.375, -10.049], [-15.004, 4.748, -10.207], [-9.613, 3.34, -8.41], [-7.71, 6.694, -8.277], [-3.774, 6.572, -8.313], [-13.44, 3.378, -8.327], [-1.988, 3.297, -8.259], [-15.326, 6.668, -8.318], [-5.768, 3.397, -8.329], [-11.526, 0.059, -8.13], [-5.728, 1.134, -7.544], [-1.899, 1.082, -7.494], [-0.012, 4.427, -7.513], [-7.719, 4.435, -7.506], [-11.507, 4.448, -7.492], [-9.586, 1.182, -7.434], [-13.461, 1.172, -7.423], [-3.861, 4.415, -7.415], [-5.77, 1.11, -5.104], [-7.693, 4.442, -5.104], [-1.923, 1.11, -5.104], [-3.846, 4.442, -5.104], [-13.462, 1.11, -5.104], [0.0, 4.442, -5.104], [-9.616, 1.11, -5.104], [-11.539, 4.442, -5.104], [-3.846, 2.221, -4.318], [-5.77, 5.552, -4.318], [0.0, 2.221, -4.318], [-1.923, 5.552, -4.318], [-11.539, 2.221, -4.318], [-13.462, 5.552, -4.318], [-7.693, 2.221, -4.318], [-9.616, 5.552, -4.318], [-3.846, 2.221, -1.963], [-5.77, 5.552, -1.963], [0.0, 2.221, -1.963], [-1.923, 5.552, -1.963], [-11.539, 2.221, -1.963], [-13.462, 5.552, -1.963], [-7.693, 2.221, -1.963], [-9.616, 5.552, -1.963], [-1.923, 3.331, -1.178], [-3.846, 0.0, -1.178], [-13.462, 3.331, -1.178], [0.0, 6.662, -1.178], [-9.616, 3.331, -1.178], [-11.539, 6.662, -1.178], [-5.77, 3.331, -1.178], [-7.693, 6.662, -1.178], [-1.923, 3.331, 1.178], [-3.846, 6.662, 1.178], [-13.462, 3.331, 1.178], [0.0, 6.662, 1.178], [-9.616, 3.331, 1.178], [-11.539, 6.662, 1.178], [-5.77, 3.331, 1.178], [-7.693, 6.662, 1.178], [0.0, 4.442, 1.963], [-1.923, 1.11, 1.963], [-11.539, 4.442, 1.963], [-13.462, 1.11, 1.963], [-7.693, 4.442, 1.963], [-9.616, 1.11, 1.963], [-3.846, 4.442, 1.963], [-5.77, 1.11, 1.963], [0.0, 4.442, 4.318], [-1.923, 1.11, 4.318], [-11.539, 4.442, 4.318], [-13.462, 1.11, 4.318], [-7.693, 4.442, 4.318], [-9.616, 1.11, 4.318], [-3.846, 4.442, 4.318], [-5.77, 1.11, 4.318], [-13.462, 5.552, 5.104], [0.0, 2.221, 5.104], [-9.616, 5.552, 5.104], [-11.539, 2.221, 5.104], [-5.77, 5.552, 5.104], [-7.693, 2.221, 5.104], [-1.923, 5.552, 5.104], [-3.846, 2.221, 5.104], [-11.505, 2.185, 7.484], [-0.063, 2.17, 7.422], [-13.575, 5.519, 7.44], [-7.652, 2.256, 7.463], [-1.95, 5.542, 7.442], [-9.641, 5.62, 7.521], [-3.794, 2.183, 7.462], [-5.736, 5.582, 7.525], [-9.544, 3.4, 8.341], [-13.492, 3.282, 8.133], [-1.944, 3.365, 8.314], [-15.416, 0.002, 8.321], [-3.819, 6.675, 8.414], [-7.651, 0.089, 8.448], [-11.733, 6.532, 8.408], [-5.704, 3.324, 8.222], [-9.827, 1.04, 9.2], [-7.086, 4.856, 9.721], [-15.322, 2.964, 9.728], [-12.426, 2.213, 10.103], [-1.822, 5.977, 9.956], [-13.386, 4.781, 9.992], [-4.452, 5.207, 10.4], [-10.357, 4.098, 10.549], [-8.007, 2.565, 10.743], [-14.709, 0.47, 10.568], [-2.423, 3.315, 10.663], [-3.912, 1.092, 10.642], [-6.397, 0.406, 10.628], [-11.744, 6.442, 10.822], [-5.406, 2.959, 10.568], [-1.463, 1.3, 11.174], [-8.882, 6.295, 11.484], [-10.343, 1.841, 11.404], [-14.026, 2.664, 11.748], [-15.349, 4.584, 11.848], [-6.493, 4.62, 12.221], [-12.326, 4.393, 12.225], [-8.821, 4.031, 12.516], [-3.485, 4.387, 12.537], [-4.652, 6.463, 12.764], [-13.668, 6.382, 12.716], [-1.85, 6.189, 12.658], [-10.842, 6.273, 13.05], [-12.111, 1.774, 13.02], [-7.193, 6.745, 13.174], [-5.961, 1.981, 12.726], [-3.07, 1.909, 13.068], [-15.528, 1.574, 13.186], [-9.101, 1.695, 13.408], [-13.942, 3.603, 13.979], [-4.749, 3.573, 14.256], [-10.684, 3.723, 14.016], [-1.492, 3.756, 13.87], [-7.439, 3.491, 14.389], [-12.353, 5.572, 14.697], [-15.394, 5.714, 14.54], [-3.179, 5.574, 14.693], [-6.09, 5.631, 14.916], [-9.006, 5.668, 14.506], [-10.814, 0.934, 15.293], [-13.789, 1.059, 15.107], [-1.677, 0.938, 15.148], [-4.575, 1.069, 15.158], [-7.489, 1.118, 15.388], [-12.295, 2.981, 15.922], [-15.512, 2.88, 15.884], [-2.989, 2.932, 16.046], [-5.925, 2.914, 16.344], [-9.292, 2.94, 16.044], [-10.732, 5.037, 16.574], [-13.954, 4.857, 16.516], [-1.527, 4.959, 16.542], [-4.424, 4.95, 16.812], [-7.691, 4.863, 16.802], [-12.469, 0.259, 17.21], [-15.37, 0.29, 17.097], [-2.961, 0.298, 17.247], [-6.07, 0.283, 17.354], [-9.163, 0.3, 17.235], [-10.879, 2.156, 17.911], [-13.964, 2.287, 17.84], [-1.464, 2.232, 18.084], [-4.278, 2.206, 18.206], [-7.718, 2.34, 17.994], [-12.356, 4.278, 18.597], [-15.401, 4.338, 18.49], [-2.889, 4.362, 18.869], [-5.96, 4.259, 18.701], [-9.457, 4.235, 18.64]]}, "structure_relaxed_in_r2scan": {"lattice_angstrom": [[0.0, 6.662, 0.0], [-15.386, 0.0, 0.0], [-7.858, -1.317, 34.84]], "species": ["Cu", "Cu", "Cu", "Cu", "Cu", "Cu", "Pd", "Pd", "Pd", "Si", "Si", "Pd", "Si", "Cu", "Cu", "Si", "Cu", "Cu", "Pd", "Si", "Si", "Cu", "Cu", "Cu", "Pd", "Pd", "Cu", "Si", "Pd", "Si", "Si", "Pd", "Pd", "Si", "Si", "Pd", "Si", "Si", "Pd", "Cu", "Si", "Si", "Si", "Pd", "Pd", "Pd", "Pd", "Pd", "Si", "Si", "Si", "Si", "Si", "Si", "Si", "Si", "Si", "Si", "Si", "Si", "Si", "Si", "Si", "Si", "Si", "Si", "Si", "Si", "Si", "Si", "Si", "Si", "Si", "Si", "Si", "Si", "Si", "Si", "Si", "Si", "Si", "Si", "Si", "Si", "Si", "Si", "Si", "Si", "Si", "Si", "Si", "Si", "Si", "Si", "Si", "Si", "Si", "Si", "Si", "Si", "Si", "Si", "Si", "Si", "Si", "Si", "Si", "Si", "Si", "Si", "Si", "Si", "Si", "Si", "Si", "Si", "Si", "Si", "Si", "Si", "Si", "Si", "Si", "Si", "Si", "Si", "Si", "Si", "Si", "Si", "Si", "Si", "Si", "Si", "Si", "Si", "Si", "Si", "Si", "Si", "Si", "Si", "Si", "Si", "Pd", "Cu", "Cu", "Pd", "Pd", "Cu", "Pd", "Pd", "Pd", "Pd", "Pd", "Cu", "Cu", "Cu", "Si", "Si", "Pd", "Si", "Si", "Pd", "Pd", "Cu", "Si", "Si", "Cu", "Cu", "Cu", "Si", "Pd", "Si", "Pd", "Pd", "Pd", "Pd", "Cu", "Cu", "Cu", "Cu", "Cu", "Pd", "Pd", "Pd", "Pd", "Pd", "Cu", "Cu", "Cu", "Cu", "Cu", "Pd", "Pd", "Pd", "Pd", "Pd", "Cu", "Cu", "Cu", "Cu", "Cu", "Pd", "Pd", "Pd", "Pd", "Pd", "Cu", "Cu", "Cu", "Cu", "Cu", "Pd", "Pd", "Pd", "Pd", "Pd"], "cartesian_positions_angstrom": [[-12.007, 1.117, -15.601], [-3.059, 1.065, -15.701], [-15.269, 0.785, -15.633], [-8.772, 1.198, -15.592], [-6.12, 1.059, -15.514], [-4.627, 3.05, -15.152], [-1.397, 2.89, -14.949], [-13.692, 2.869, -14.866], [-7.343, 3.302, -14.593], [-12.096, 4.685, -14.472], [-6.158, 5.405, -14.526], [-10.213, 3.146, -14.375], [-2.945, 4.725, -14.38], [-15.269, 4.975, -14.395], [-8.583, 5.68, -14.054], [-10.456, 0.52, -14.073], [-13.463, 0.135, -13.854], [-4.318, 0.106, -13.728], [-1.761, 0.18, -13.514], [-15.254, 1.86, -13.438], [-5.718, 1.99, -13.274], [-3.243, 2.344, -13.204], [-8.562, 1.526, -13.027], [-11.917, 1.828, -12.824], [-6.616, 6.554, -12.41], [-4.879, 4.284, -12.765], [-13.607, 4.394, -12.602], [-8.689, 3.97, -12.485], [-1.5, 4.278, -12.363], [-15.178, 6.183, -12.342], [-11.294, 4.109, -12.169], [-10.033, 6.25, -11.875], [-6.852, 2.627, -11.299], [-3.397, 0.894, -11.369], [-15.393, 2.526, -11.212], [-9.807, 2.638, -10.678], [-8.172, 0.73, -10.632], [-2.348, 2.911, -10.567], [-13.034, 2.659, -10.616], [-1.15, 0.448, -10.501], [-11.466, 0.88, -10.442], [-14.053, 0.409, -10.421], [-5.552, 4.515, -10.45], [-7.977, 5.0, -10.307], [-3.272, 5.352, -10.496], [-12.177, 5.298, -10.201], [-5.444, 0.365, -10.015], [-15.003, 4.715, -10.217], [-9.619, 3.314, -8.36], [-7.722, 6.687, -8.288], [-3.77, 6.565, -8.306], [-13.449, 3.38, -8.331], [-1.983, 3.29, -8.239], [-15.318, 6.676, -8.297], [-5.764, 3.404, -8.288], [-11.527, 0.047, -8.147], [-5.727, 1.131, -7.56], [-1.901, 1.079, -7.487], [-0.01, 4.427, -7.508], [-7.726, 4.433, -7.492], [-11.516, 4.439, -7.49], [-9.597, 1.157, -7.429], [-13.45, 1.177, -7.423], [-3.852, 4.415, -7.405], [-5.77, 1.11, -5.104], [-7.693, 4.442, -5.104], [-1.923, 1.11, -5.104], [-3.846, 4.442, -5.104], [-13.462, 1.11, -5.104], [0.0, 4.442, -5.104], [-9.616, 1.11, -5.104], [-11.539, 4.442, -5.104], [-3.846, 2.221, -4.318], [-5.77, 5.552, -4.318], [0.0, 2.221, -4.318], [-1.923, 5.552, -4.318], [-11.539, 2.221, -4.318], [-13.462, 5.552, -4.318], [-7.693, 2.221, -4.318], [-9.616, 5.552, -4.318], [-3.846, 2.221, -1.963], [-5.77, 5.552, -1.963], [0.0, 2.221, -1.963], [-1.923, 5.552, -1.963], [-11.539, 2.221, -1.963], [-13.462, 5.552, -1.963], [-7.693, 2.221, -1.963], [-9.616, 5.552, -1.963], [-1.923, 3.331, -1.178], [-3.846, 0.0, -1.178], [-13.462, 3.331, -1.178], [0.0, 6.662, -1.178], [-9.616, 3.331, -1.178], [-11.539, 6.662, -1.178], [-5.77, 3.331, -1.178], [-7.693, 6.662, -1.178], [-1.923, 3.331, 1.178], [-3.846, 6.662, 1.178], [-13.462, 3.331, 1.178], [0.0, 6.662, 1.178], [-9.616, 3.331, 1.178], [-11.539, 6.662, 1.178], [-5.77, 3.331, 1.178], [-7.693, 6.662, 1.178], [0.0, 4.442, 1.963], [-1.923, 1.11, 1.963], [-11.539, 4.442, 1.963], [-13.462, 1.11, 1.963], [-7.693, 4.442, 1.963], [-9.616, 1.11, 1.963], [-3.846, 4.442, 1.963], [-5.77, 1.11, 1.963], [0.0, 4.442, 4.318], [-1.923, 1.11, 4.318], [-11.539, 4.442, 4.318], [-13.462, 1.11, 4.318], [-7.693, 4.442, 4.318], [-9.616, 1.11, 4.318], [-3.846, 4.442, 4.318], [-5.77, 1.11, 4.318], [-13.462, 5.552, 5.104], [0.0, 2.221, 5.104], [-9.616, 5.552, 5.104], [-11.539, 2.221, 5.104], [-5.77, 5.552, 5.104], [-7.693, 2.221, 5.104], [-1.923, 5.552, 5.104], [-3.846, 2.221, 5.104], [-11.508, 2.186, 7.473], [-0.055, 2.18, 7.42], [-13.569, 5.535, 7.444], [-7.632, 2.256, 7.464], [-1.95, 5.559, 7.435], [-9.647, 5.6, 7.533], [-3.777, 2.181, 7.467], [-5.74, 5.588, 7.516], [-9.546, 3.378, 8.306], [-13.471, 3.275, 8.113], [-1.929, 3.373, 8.3], [-15.416, 0.004, 8.289], [-3.826, 6.659, 8.406], [-7.65, 0.075, 8.415], [-11.722, 6.55, 8.39], [-5.685, 3.318, 8.216], [-9.799, 1.035, 9.217], [-7.068, 4.875, 9.72], [-15.279, 2.952, 9.73], [-12.425, 2.245, 10.15], [-1.79, 5.962, 9.95], [-13.378, 4.806, 9.963], [-4.418, 5.179, 10.4], [-10.346, 4.117, 10.513], [-8.019, 2.591, 10.756], [-14.7, 0.472, 10.559], [-2.345, 3.306, 10.671], [-3.924, 1.107, 10.616], [-6.387, 0.418, 10.667], [-11.73, 6.442, 10.82], [-5.478, 2.954, 10.581], [-1.464, 1.264, 11.178], [-8.875, 6.309, 11.492], [-10.362, 1.849, 11.414], [-14.033, 2.638, 11.772], [-15.291, 4.596, 11.848], [-6.49, 4.618, 12.23], [-12.346, 4.407, 12.203], [-8.827, 4.054, 12.507], [-3.495, 4.35, 12.504], [-4.644, 6.444, 12.744], [-13.671, 6.407, 12.722], [-1.862, 6.167, 12.663], [-10.83, 6.267, 13.038], [-12.124, 1.793, 13.06], [-7.206, 6.73, 13.187], [-5.955, 1.954, 12.778], [-3.073, 1.913, 13.05], [-15.558, 1.572, 13.186], [-9.098, 1.711, 13.422], [-13.952, 3.623, 13.979], [-4.745, 3.593, 14.264], [-10.68, 3.74, 14.014], [-1.497, 3.761, 13.856], [-7.435, 3.507, 14.398], [-12.345, 5.589, 14.686], [-15.402, 5.709, 14.548], [-3.187, 5.569, 14.69], [-6.088, 5.651, 14.934], [-8.996, 5.67, 14.542], [-10.804, 0.936, 15.301], [-13.81, 1.063, 15.096], [-1.67, 0.948, 15.152], [-4.56, 1.075, 15.138], [-7.513, 1.125, 15.411], [-12.296, 2.976, 15.904], [-15.514, 2.909, 15.88], [-2.997, 2.936, 16.057], [-5.923, 2.907, 16.325], [-9.291, 2.958, 16.069], [-10.753, 5.038, 16.571], [-13.926, 4.879, 16.515], [-1.549, 4.967, 16.541], [-4.428, 4.956, 16.82], [-7.68, 4.881, 16.813], [-12.477, 0.275, 17.202], [-15.379, 0.304, 17.083], [-2.973, 0.313, 17.22], [-6.064, 0.308, 17.355], [-9.179, 0.304, 17.233], [-10.88, 2.167, 17.904], [-13.959, 2.288, 17.823], [-1.462, 2.235, 18.075], [-4.295, 2.214, 18.207], [-7.702, 2.343, 18.011], [-12.359, 4.272, 18.6], [-15.397, 4.34, 18.447], [-2.895, 4.366, 18.866], [-5.952, 4.264, 18.692], [-9.47, 4.255, 18.64]]}}, {"contact_face": "(210)", "contact_strains_percent": [-0.0, -3.2], "area_angstrom2": 76.9, "formula": "Cu35Pd41Si97", "electron_barrier_eV": 0.55, "hole_barrier_eV": 0.57, "interface_energy_J_per_m2": -0.78, "rough_electron_barriers_at_the_semiconductors_upper_and_lower_faces_from_the_field_in_its_middle_eV": [0.65, 0.44], "depth_of_the_deepest_atom_whose_bonding_differs_from_the_bulks_angstrom": 3.9, "k_mesh": [4, 2, 1], "largest_force_eV_per_angstrom": 0.079, "relaxation_settled": true, "thickest_mixed_layer_angstrom": 3.6, "contact_atoms": 76, "contact_atoms_over_3.6_angstrom_from_the_semiconductors": 21, "structure_from_the_learned_potential": {"lattice_angstrom": [[0.0, 6.662, 0.0], [-11.539, 0.0, 0.0], [-4.544, -3.09, 37.348]], "species": ["Pd", "Pd", "Pd", "Pd", "Si", "Cu", "Cu", "Cu", "Si", "Pd", "Pd", "Si", "Si", "Cu", "Si", "Pd", "Cu", "Pd", "Cu", "Pd", "Si", "Pd", "Cu", "Pd", "Pd", "Pd", "Si", "Si", "Si", "Si", "Si", "Si", "Si", "Si", "Si", "Si", "Si", "Si", "Si", "Si", "Si", "Si", "Si", "Si", "Si", "Si", "Si", "Si", "Si", "Si", "Si", "Si", "Si", "Si", "Si", "Si", "Si", "Si", "Si", "Si", "Si", "Si", "Si", "Si", "Si", "Si", "Si", "Si", "Si", "Si", "Si", "Si", "Si", "Si", "Si", "Si", "Si", "Si", "Si", "Si", "Si", "Si", "Si", "Si", "Si", "Si", "Si", "Si", "Si", "Si", "Si", "Si", "Si", "Si", "Si", "Si", "Si", "Si", "Si", "Si", "Si", "Si", "Si", "Si", "Si", "Si", "Si", "Si", "Si", "Si", "Pd", "Pd", "Pd", "Pd", "Pd", "Pd", "Pd", "Pd", "Si", "Cu", "Si", "Cu", "Si", "Si", "Si", "Si", "Cu", "Cu", "Cu", "Cu", "Cu", "Cu", "Si", "Pd", "Pd", "Pd", "Pd", "Cu", "Cu", "Cu", "Cu", "Pd", "Pd", "Pd", "Pd", "Cu", "Cu", "Cu", "Cu", "Pd", "Pd", "Pd", "Pd", "Cu", "Cu", "Cu", "Cu", "Pd", "Pd", "Pd", "Pd", "Cu", "Cu", "Cu", "Cu", "Pd", "Pd", "Pd", "Pd", "Cu", "Cu", "Cu", "Cu"], "cartesian_positions_angstrom": [[-6.606, 0.993, -16.851], [-3.697, 0.942, -16.653], [-9.422, 0.746, -16.695], [-0.727, 0.914, -16.212], [-5.178, 2.884, -16.382], [-2.224, 2.955, -16.0], [-7.956, 3.032, -15.93], [-10.483, 2.69, -15.553], [-9.725, 4.888, -15.747], [-0.605, 4.806, -15.237], [-3.987, 4.501, -15.041], [-7.865, 6.935, -15.02], [-2.496, 6.412, -14.983], [-5.34, 0.119, -14.877], [-0.824, 2.406, -14.168], [-6.006, 2.608, -14.155], [-3.327, 2.072, -13.916], [-10.075, 6.579, -13.977], [-8.684, 2.147, -13.674], [-8.108, 4.666, -13.9], [-5.752, 4.878, -13.506], [-10.682, 3.782, -13.079], [-2.106, 4.211, -13.16], [-1.084, 0.278, -13.115], [-7.013, 0.281, -12.84], [-3.827, 6.352, -12.856], [-9.501, 5.609, -11.688], [-7.595, 2.236, -11.486], [-3.831, 2.148, -11.581], [-0.077, 2.16, -11.559], [-1.926, 5.534, -11.211], [-5.666, 5.521, -11.143], [-9.58, 3.332, -10.832], [-11.424, 6.616, -10.697], [-1.953, 3.239, -10.638], [-5.688, 3.25, -10.595], [-7.713, 6.654, -10.516], [-3.771, 0.067, -10.397], [-9.637, 3.34, -8.378], [-11.513, 6.668, -8.295], [-1.928, 3.322, -8.27], [-5.752, 3.319, -8.241], [-7.7, 6.665, -8.183], [-3.834, 6.682, -8.094], [-11.535, 4.44, -7.504], [-7.712, 4.413, -7.492], [-9.628, 1.148, -7.472], [-3.834, 4.423, -7.445], [-1.876, 1.124, -7.446], [-5.779, 1.127, -7.424], [-5.77, 1.11, -5.104], [-7.693, 4.442, -5.104], [-1.923, 1.11, -5.104], [-3.846, 4.442, -5.104], [-9.616, 1.11, -5.104], [0.0, 4.442, -5.104], [-3.846, 2.221, -4.318], [-5.77, 5.552, -4.318], [0.0, 2.221, -4.318], [-1.923, 5.552, -4.318], [-7.693, 2.221, -4.318], [-9.616, 5.552, -4.318], [-3.846, 2.221, -1.963], [-5.77, 5.552, -1.963], [0.0, 2.221, -1.963], [-1.923, 5.552, -1.963], [-7.693, 2.221, -1.963], [-9.616, 5.552, -1.963], [-1.923, 3.331, -1.178], [-3.846, 6.662, -1.178], [-9.616, 3.331, -1.178], [0.0, 6.662, -1.178], [-5.77, 3.331, -1.178], [-7.693, 6.662, -1.178], [-1.923, 3.331, 1.178], [-3.846, 6.662, 1.178], [-9.616, 3.331, 1.178], [0.0, 6.662, 1.178], [-5.77, 3.331, 1.178], [-7.693, 6.662, 1.178], [0.0, 4.442, 1.963], [-1.923, 1.11, 1.963], [-7.693, 4.442, 1.963], [-9.616, 1.11, 1.963], [-3.846, 4.442, 1.963], [-5.77, 1.11, 1.963], [0.0, 4.442, 4.318], [-1.923, 1.11, 4.318], [-7.693, 4.442, 4.318], [-9.616, 1.11, 4.318], [-3.846, 4.442, 4.318], [-5.77, 1.11, 4.318], [-9.616, 5.552, 5.104], [0.0, 2.221, 5.104], [-5.77, 5.552, 5.104], [-7.693, 2.221, 5.104], [-1.923, 5.552, 5.104], [-3.846, 2.221, 5.104], [-5.738, 5.521, 7.45], [-9.676, 5.508, 7.444], [-3.851, 2.197, 7.454], [-1.879, 5.558, 7.471], [-11.513, 2.191, 7.492], [-7.701, 2.21, 7.509], [-1.938, 3.333, 8.234], [-7.724, 6.621, 8.197], [-3.819, 6.649, 8.226], [-5.748, 3.314, 8.334], [-11.525, 6.664, 8.389], [-9.657, 3.339, 8.436], [-9.405, 5.584, 9.904], [-6.47, 5.473, 9.967], [-2.565, 4.291, 10.396], [-7.801, 2.926, 10.051], [-0.321, 2.619, 10.067], [-4.102, 0.245, 10.561], [-5.073, 3.029, 10.721], [-0.569, -0.109, 10.746], [-6.499, 1.016, 10.742], [-9.728, 1.233, 11.097], [-2.408, 1.826, 11.024], [-9.811, 3.605, 11.556], [-0.69, 4.309, 11.777], [-6.99, 4.232, 11.922], [-4.1, 4.954, 12.066], [-10.397, 5.913, 12.304], [-8.057, 6.374, 12.235], [-2.394, -0.02, 12.58], [-5.582, 0.036, 12.695], [-0.661, 1.821, 12.752], [-7.11, 1.96, 12.827], [-3.938, 1.918, 12.889], [-9.666, 1.954, 13.377], [-2.37, 3.982, 13.468], [-5.443, 3.937, 13.708], [-8.339, 4.073, 13.814], [-11.072, 4.043, 13.847], [-6.878, 6.082, 14.543], [-9.646, 6.206, 14.484], [-0.926, 6.123, 14.388], [-3.931, 6.018, 14.382], [-8.197, 1.556, 15.175], [-11.152, 1.552, 15.165], [-2.439, 1.466, 14.958], [-5.362, 1.481, 15.051], [-6.822, 3.572, 15.88], [-9.672, 3.543, 16.04], [-1.099, 3.546, 15.871], [-3.831, 3.49, 15.763], [-8.204, 5.606, 16.612], [-11.141, 5.606, 16.525], [-2.507, 5.586, 16.44], [-5.311, 5.546, 16.533], [-6.706, 0.93, 17.212], [-9.665, 1.005, 17.193], [-1.146, 0.957, 17.177], [-3.877, 0.969, 17.151], [-8.174, 2.957, 18.032], [-11.196, 2.972, 18.014], [-2.469, 2.978, 17.972], [-5.347, 2.97, 17.818], [-6.652, 4.979, 18.709], [-9.644, 4.984, 18.522], [-1.16, 5.097, 18.506], [-3.926, 5.005, 18.646], [-8.2, 0.404, 19.269], [-11.138, 0.382, 19.178], [-2.526, 0.47, 19.424], [-5.291, 0.376, 19.33], [-6.737, 2.411, 20.099], [-9.724, 2.38, 20.115], [-0.843, 2.298, 20.258], [-4.085, 2.549, 19.894]]}, "structure_relaxed_in_r2scan": {"lattice_angstrom": [[0.0, 6.662, 0.0], [-11.539, 0.0, 0.0], [-4.567, -3.108, 37.321]], "species": ["Pd", "Pd", "Pd", "Pd", "Si", "Cu", "Cu", "Cu", "Si", "Pd", "Pd", "Si", "Si", "Cu", "Si", "Pd", "Cu", "Pd", "Cu", "Pd", "Si", "Pd", "Cu", "Pd", "Pd", "Pd", "Si", "Si", "Si", "Si", "Si", "Si", "Si", "Si", "Si", "Si", "Si", "Si", "Si", "Si", "Si", "Si", "Si", "Si", "Si", "Si", "Si", "Si", "Si", "Si", "Si", "Si", "Si", "Si", "Si", "Si", "Si", "Si", "Si", "Si", "Si", "Si", "Si", "Si", "Si", "Si", "Si", "Si", "Si", "Si", "Si", "Si", "Si", "Si", "Si", "Si", "Si", "Si", "Si", "Si", "Si", "Si", "Si", "Si", "Si", "Si", "Si", "Si", "Si", "Si", "Si", "Si", "Si", "Si", "Si", "Si", "Si", "Si", "Si", "Si", "Si", "Si", "Si", "Si", "Si", "Si", "Si", "Si", "Si", "Si", "Pd", "Pd", "Pd", "Pd", "Pd", "Pd", "Pd", "Pd", "Si", "Cu", "Si", "Cu", "Si", "Si", "Si", "Si", "Cu", "Cu", "Cu", "Cu", "Cu", "Cu", "Si", "Pd", "Pd", "Pd", "Pd", "Cu", "Cu", "Cu", "Cu", "Pd", "Pd", "Pd", "Pd", "Cu", "Cu", "Cu", "Cu", "Pd", "Pd", "Pd", "Pd", "Cu", "Cu", "Cu", "Cu", "Pd", "Pd", "Pd", "Pd", "Cu", "Cu", "Cu", "Cu", "Pd", "Pd", "Pd", "Pd", "Cu", "Cu", "Cu", "Cu"], "cartesian_positions_angstrom": [[-6.586, 1.0, -16.811], [-3.66, 0.933, -16.631], [-9.425, 0.732, -16.641], [-0.726, 0.905, -16.167], [-5.144, 2.882, -16.404], [-2.204, 2.965, -16.004], [-7.973, 3.039, -15.953], [-10.478, 2.699, -15.54], [-9.686, 4.875, -15.748], [-0.567, 4.792, -15.22], [-3.977, 4.516, -15.061], [-7.822, 6.824, -15.023], [-2.461, 6.402, -14.942], [-5.297, 0.123, -14.86], [-0.825, 2.446, -14.146], [-5.976, 2.619, -14.187], [-3.317, 2.079, -13.924], [-10.025, 6.508, -13.948], [-8.64, 2.086, -13.742], [-8.058, 4.639, -13.86], [-5.71, 4.861, -13.49], [-10.616, 3.731, -13.045], [-2.112, 4.267, -13.175], [-1.033, 0.304, -13.088], [-6.934, 0.314, -12.836], [-3.81, 6.374, -12.85], [-9.57, 5.595, -11.635], [-7.631, 2.22, -11.474], [-3.864, 2.131, -11.577], [-0.124, 2.171, -11.532], [-1.944, 5.553, -11.188], [-5.674, 5.522, -11.144], [-9.607, 3.302, -10.814], [-11.45, 6.618, -10.673], [-1.994, 3.251, -10.65], [-5.716, 3.238, -10.614], [-7.741, 6.63, -10.549], [-3.793, 0.063, -10.382], [-9.651, 3.349, -8.372], [-11.533, 6.686, -8.284], [-1.951, 3.341, -8.27], [-5.773, 3.329, -8.252], [-7.702, 6.668, -8.212], [-3.852, 6.686, -8.084], [-11.552, 4.452, -7.503], [-7.721, 4.426, -7.493], [-9.629, 1.143, -7.485], [-3.858, 4.429, -7.447], [-1.898, 1.135, -7.447], [-5.794, 1.129, -7.43], [-5.77, 1.11, -5.104], [-7.693, 4.442, -5.104], [-1.923, 1.11, -5.104], [-3.846, 4.442, -5.104], [-9.616, 1.11, -5.104], [0.0, 4.442, -5.104], [-3.846, 2.221, -4.318], [-5.77, 5.552, -4.318], [0.0, 2.221, -4.318], [-1.923, 5.552, -4.318], [-7.693, 2.221, -4.318], [-9.616, 5.552, -4.318], [-3.846, 2.221, -1.963], [-5.77, 5.552, -1.963], [0.0, 2.221, -1.963], [-1.923, 5.552, -1.963], [-7.693, 2.221, -1.963], [-9.616, 5.552, -1.963], [-1.923, 3.331, -1.178], [-3.846, 6.662, -1.178], [-9.616, 3.331, -1.178], [0.0, 6.662, -1.178], [-5.77, 3.331, -1.178], [-7.693, 6.662, -1.178], [-1.923, 3.331, 1.178], [-3.846, 6.662, 1.178], [-9.616, 3.331, 1.178], [0.0, 6.662, 1.178], [-5.77, 3.331, 1.178], [-7.693, 6.662, 1.178], [0.0, 4.442, 1.963], [-1.923, 1.11, 1.963], [-7.693, 4.442, 1.963], [-9.616, 1.11, 1.963], [-3.846, 4.442, 1.963], [-5.77, 1.11, 1.963], [0.0, 4.442, 4.318], [-1.923, 1.11, 4.318], [-7.693, 4.442, 4.318], [-9.616, 1.11, 4.318], [-3.846, 4.442, 4.318], [-5.77, 1.11, 4.318], [-9.616, 5.552, 5.104], [0.0, 2.221, 5.104], [-5.77, 5.552, 5.104], [-7.693, 2.221, 5.104], [-1.923, 5.552, 5.104], [-3.846, 2.221, 5.104], [-5.69, 5.529, 7.44], [-9.654, 5.541, 7.448], [-3.816, 2.216, 7.459], [-1.858, 5.582, 7.467], [-11.486, 2.216, 7.487], [-7.673, 2.232, 7.517], [-1.897, 3.35, 8.193], [-7.691, 6.645, 8.199], [-3.787, 6.666, 8.228], [-5.722, 3.322, 8.312], [-11.51, 6.686, 8.352], [-9.619, 3.36, 8.4], [-9.453, 5.542, 9.902], [-6.487, 5.415, 9.904], [-2.603, 4.204, 10.416], [-7.878, 2.896, 10.103], [-0.298, 2.644, 10.071], [-4.108, 0.194, 10.565], [-5.14, 3.004, 10.723], [-0.545, -0.11, 10.71], [-6.517, 0.968, 10.731], [-9.78, 1.216, 11.135], [-2.381, 1.762, 10.955], [-9.863, 3.59, 11.584], [-0.74, 4.349, 11.807], [-6.904, 4.254, 11.923], [-4.135, 4.917, 12.081], [-10.385, 5.876, 12.284], [-8.061, 6.36, 12.227], [-2.382, -0.072, 12.558], [-5.586, 0.009, 12.697], [-0.685, 1.824, 12.756], [-7.105, 1.96, 12.81], [-3.91, 1.903, 12.853], [-9.685, 1.984, 13.394], [-2.404, 3.992, 13.516], [-5.432, 3.936, 13.753], [-8.332, 4.084, 13.762], [-11.098, 4.029, 13.858], [-6.871, 6.076, 14.566], [-9.66, 6.194, 14.486], [-0.928, 6.127, 14.41], [-3.934, 6.043, 14.393], [-8.203, 1.54, 15.164], [-11.146, 1.541, 15.196], [-2.436, 1.466, 14.943], [-5.358, 1.476, 15.042], [-6.839, 3.554, 15.872], [-9.654, 3.551, 16.014], [-1.106, 3.528, 15.866], [-3.833, 3.474, 15.779], [-8.208, 5.596, 16.616], [-11.147, 5.589, 16.54], [-2.503, 5.566, 16.438], [-5.312, 5.525, 16.534], [-6.708, 0.929, 17.185], [-9.66, 0.991, 17.198], [-1.156, 0.951, 17.177], [-3.879, 0.95, 17.125], [-8.174, 2.951, 18.027], [-11.188, 2.973, 17.975], [-2.483, 2.969, 17.964], [-5.345, 2.964, 17.813], [-6.657, 4.955, 18.702], [-9.646, 4.963, 18.528], [-1.172, 5.069, 18.529], [-3.922, 4.987, 18.654], [-8.189, 0.393, 19.245], [-11.144, 0.354, 19.147], [-2.545, 0.453, 19.391], [-5.308, 0.358, 19.287], [-6.724, 2.398, 20.082], [-9.735, 2.369, 20.069], [-0.863, 2.299, 20.165], [-4.1, 2.527, 19.877]]}}], "notes_on_the_results": {"notes": ["in all of its cells the two crystals have mixed, so the interface isn't abrupt: the barrier there is that of the mixed layer found, and not of the contact's own crystal and face, and the interface energy includes the heat of that reaction, as far as this thin cell and short search let it go", "the search could add or remove atoms at the chemical potentials given, as if from a reservoir, and the interface energy includes what that gained; had the two crystals been their only source, with pure elements left over, the same cells would give −0.79 J/m², or less if those elements reacted in turn"]}, "run_times": ["structure search with the learned potential PET-MAD, 6 runs (113 to 230 atoms): 644 to 1,273 s each on 16 vCPUs (AMD EPYC, Intel Xeon).", "r²SCAN relaxation in our DFT code, 4 runs (160 to 223 atoms): 210 to 649 s each on 16 vCPUs (AMD EPYC).", "r²SCAN single point in our DFT code (223 atoms): 1,583 s on 16 vCPUs (AMD EPYC).", "r²SCAN single point in our DFT code, 3 runs (160 to 218 atoms): 141 to 338 s each on 16 vCPUs (AMD EPYC)."]}